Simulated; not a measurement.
{"formula": "Rb3Mn4F12", "space_group": "Im-3m", "property": "electric field gradients and quadrupole couplings", "method": {"name": "r²SCAN+U (U = 1.7 eV on Mn)", "program": "dft", "known_error": "In our tests on 74 crystals, none a known magnet or with a U, 83 quadrupole couplings lay typically 10% from the measured ones, but small ones can be far off, and in four salts with nearly degenerate d orbitals Fe's Mössbauer splittings were mostly 1.6 to 3 times too large."}, "notes": ["The gradients are for atoms at rest. Vzz is the tensor's principal value of largest size. A coupling is the size of eQVzz/h, for the isotope's tabulated quadrupole moment Q (Stone, IAEA, INDC(NDS)-0833, 2021).", "The gradients are those of the magnetic state, whose order, uneven filling of the orbitals or slight distortion can give a site a gradient or an asymmetry that the structure's symmetry forbids. Where it makes a site's atoms differ, the largest is given. An NQR line leaves out the hyperfine field of that order, which would split it.", "The remaining notes are on the crystal's structure and ground state.", "r²SCAN+U can choose the wrong magnetic order, or give one to a crystal that really has none."], "caution": "Some of these results are doubtful; see the notes after them.", "values": {"sites": {"Rb": {"Vzz_1e21_V_per_m2": 0.52, "asymmetry": 0.0, "isotope": "87Rb", "quadrupole_coupling_size_MHz": 1.66, "highest_NQR_line_MHz": 0.831}, "Mn": {"Vzz_1e21_V_per_m2": 0.5, "asymmetry": 0.0, "Vzz_axis": "along ⟨111⟩", "isotope": "55Mn", "quadrupole_coupling_size_MHz": 3.98, "highest_NQR_line_MHz": 1.2}, "F": {"Vzz_1e21_V_per_m2": 9.37, "asymmetry": 0.09}}}, "structure": {"cell": {"a": 8.307}, "sites": [["Rb", "6b", 0, 0.5, 0.5], ["Mn", "8c", 0.25, 0.25, 0.25], ["F", "24h", 0, 0.2552, 0.2552]], "relaxed_in": "r²SCAN+U (U = 1.7 eV on Mn)", "starting_structure": "a calculated one from the Alexandria database"}, "ground_state": {"method": "r²SCAN+U", "program": "dft", "energy_above_hull_meV_per_atom": 14, "magnetic_order": "ferromagnetic"}, "notes_on_the_results": {"notes": ["Among the atoms of Mn, Vzz lies along 4 different directions.", "By Löwdin's projections, Mn's d orbitals hold 5.09 electrons, and dxy + dx²−y² − (dxz + dyz)/2 − dz² is 0.00, with z along the axis of Vzz. These counts move charge from anions to cations, so they compare only between sites with like neighbours, and to about 0.03 electron. A positive imbalance makes Vzz more positive, but uneven p orbitals, which aren't counted, often outweigh it.", "At Rb and F, a coarser mesh of k-points may change the gradient by up to a quarter, or by 0.04 × 10²¹ V/m² where it is small.", "The remaining notes are on the crystal's structure and ground state.", "The electrons with a U may settle in several states, and this is the lowest that a search found in this cell.", "The crystal comes out as a metal with its U, which suits insulators: a U favours moments, and an order of charges or orbitals that would open a gap can be missed."]}, "run_times": {"this_property": ["r²SCAN+U single point with electric field gradients, 2 runs (19 atoms, spin-polarised): 15 s (7×7×7 k-mesh) and 38 s (9×9×9 k-mesh) on 16 vCPUs.", "r²SCAN+U single point (19 atoms, 8×8×8 k-mesh, spin-polarised): 33 s on 16 vCPUs (Intel Xeon).", "Together these used 23 vCPU-minutes."]}}